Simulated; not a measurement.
{"formula": "Y2MnSbO7", "space_group": "Imma", "property": "magnetic ground state among collinear orders", "method": {"name": "r²SCAN+U (U = 1.7 eV on Mn)", "program": "dft", "known_error": "On oxides and halides with a U in our tests, it told rightly whether a magnet has a net moment or is an antiferromagnet in 158 of 184, missed measured ordered moments by 0.3 μB on average, and gave an order to 10 of 11 that really have none. Its competing phases and elements may have used one too. Put on one zero, their energies agreed within 0.13 meV per atom in nine of ten, but about one magnetic run in fifty ended in another state."}, "notes": ["The moments are spins alone, and a site's is that within a sphere whose radius is about 0.4 of its atom's shortest bond.", "A label such as O3 counts that element's sites, in the structure's order.", "The values with spin–orbit coupling rest on a further run, with no atom moved and the spins started along c. All the others leave it out.", "In our tests on oxides, the gap in r²SCAN with a U missed measured ones by 0.5 eV on average, and was about as often too wide as too narrow."], "caution": "Some of these results are doubtful; see the notes after them.", "values": {"magnetic_order": "ferromagnetic", "kind_of_order_is_decided_in_this_method": false, "net_moment_μB_per_formula_unit": 4.0, "magnetisation_T": 0.35, "site_moments_μB": {"Mn": 3.42, "O3": -0.08}, "with_spin_orbit": {"sizes_of_spin_moments_μB": {"Mn": 3.42}, "net_spin_moment_μB_per_formula_unit": 4.0}, "without_it_on_the_same_k_points": {"sizes_of_spin_moments_μB": {"Mn": 3.42}, "net_spin_moment_μB_per_formula_unit": 4.0}, "list_of_orders": [{"order": "spins opposed in none of the Mn–Mn pairs at 3.53 Å, all at 6.32 Å and none at 7.41 Å", "energy_meV_per_magnetic_atom": -0.8}, {"order": "spins opposed in none of the Mn–Mn pairs at 3.53 Å, half at 6.32 Å and all at 7.41 Å", "energy_meV_per_magnetic_atom": -0.5}, {"order": "parallel spins", "energy_meV_per_magnetic_atom": 0}, {"order": "spins opposed in half of the Mn–Mn pairs at 3.53 Å, all at 6.32 Å and none at 7.41 Å", "energy_meV_per_magnetic_atom": 10.6}, {"order": "spins opposed in all of the Mn–Mn pairs at 3.53 Å, half at 6.32 Å and all at 7.41 Å", "energy_meV_per_magnetic_atom": 20}]}, "structure": {"cell": {"a": 7.056, "b": 7.406, "c": 10.249}, "sites": [["Y", "4a", 0, 0, 0], ["Y", "4c", 0.25, 0.25, 0.25], ["Mn", "4d", 0.25, 0.25, 0.75], ["Sb", "4b", 0, 0, 0.5], ["O", "4e", 0, 0.25, 0.1228], ["O", "4e", 0, 0.25, 0.4236], ["O", "4e", 0, 0.25, 0.8296], ["O", "16j", 0.207, 0.0325, 0.6255]], "relaxed_in": "r²SCAN+U (U = 1.7 eV on Mn)", "starting_structure": "a calculated one from the Materials Project"}, "ground_state": {"method": "r²SCAN+U", "program": "dft", "energy_above_hull_meV_per_atom": 8}, "notes_on_the_results": {"notes": ["By their coarse meshes of k-points, the list's energies can be several meV off.", "In a separate calculation of its elastic constants at 0 K, a strain lowered the structure's energy, so it came out mechanically unstable. These values are for it undistorted.", "The magnetic order is undecided, since the lowest states are too close to rank with confidence. One of them has opposed spins and no net moment, and the values are for another.", "No state is clearly lower than this one, of those found from nine collinear starts. The list's distances and energies, per Mn, are from rougher runs with fewer k-points, on the structure relaxed from parallel spins. With the full k-points, and relaxed only where that promised a gain, the best other state lies 0.8 meV per Mn lower. That is so slight that parallel spins are shown by convention. The gap depends on the order: in r²SCAN+U and on the same k-points, another state, with opposed spins and no net moment, has a gap that is 0.25 eV wider. In the rougher runs, an opposed order at −0.8 meV per Mn has a gap in r²SCAN+U that is 0.31 eV wider than parallel spins'. The list leaves out further states, from +10.7 up.", "The electrons with a U may settle in several states, and this is the lowest that a search found in this cell."]}}